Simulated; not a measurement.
{"formula": "HfTiSe4", "space_group": "P2/m", "property": "Seebeck coefficient against doping and temperature", "of": {"carriers": "electrons"}, "method": {"name": "Boltzmann equation at a constant relaxation time, on HSE06's bands with spin–orbit coupling, as our own script fitted them to its levels and r²SCAN's", "program": "The DFT code and BoltzTraP2 26.3.1", "known_error": "In our tests on five undoped semimetals at 300 K, it had the wrong sign in two, and missed the measured coefficients by 8 to 79 μV/K, while it gave another, Fe₂VAl, a false gap of about 1 eV. In later tests with the DFT code on ScAs and WSi₂, whose bands overlap by over 1 eV, it had the right signs, and missed their small coefficients by up to 7 μV/K. In our tests on 16 doped crystals with gaps under 1 eV in r²SCAN, it missed 66 measured coefficients by 20 μV/K in the median, and nine in ten by under 70."}, "notes": ["BoltzTraP2 interpolated the bands from 617 k-points that symmetry leaves distinct, and misses further points near the edges by about 1 meV.", "The undoped values hang on the gap, and the coefficient above all on the assumption that electrons and holes have the same relaxation time. At 300 K they hold only for a perfect crystal, since a real one's defects can outnumber so few carriers.", "Each mass is that of one parabolic band with as many electrons and the same conductivity or Seebeck coefficient. Those are of the electrons alone, and count the undoped crystal's own among them.", "The values without an axis are for grains of all orientations side by side. In so low a symmetry the axes are the conductivity's principal ones, which are found anew at each doping and temperature.", "While one sign of carrier conducts, the coefficient depends on how the relaxation time changes with energy, and not on its length. The second set of values has scattering in proportion to the density of states, which in doped crystals missed measurements by more, nearly always falling short, and sometimes had the wrong sign.", "Doping only moves the Fermi level in the static crystal's bands, which is crude at 10²¹ per cm³. Phonon drag and polarons are left out, and whether the crystal can be so doped or so heated isn't calculated."], "caution": "Some of these results are doubtful; see the notes after them.", "structure": {"cell": {"a": 6.129, "b": 3.657, "c": 6.335, "beta": 90.04}, "sites": [["Hf", "1a", 0, 0, 0], ["Ti", "1f", 0, 0.5, 0.5], ["Se", "2m", 0.2472, 0, 0.3429], ["Se", "2n", 0.2543, 0.5, 0.8241]], "relaxed_in": "r²SCAN+rVV10", "starting_structure": "a calculated one from the Materials Project"}, "values": {"net_doping_per_cm3": [1e+18, 1e+19, 1e+20, 1e+21], "seebeck_coefficient_microvolt_per_K": {"300 K": [-525, -349, -182, -77], "600 K": [66, -269, -288, -132], "900 K": [61, -1, -282, -167]}, "seebeck_coefficient_with_scattering_by_density_of_states_microvolt_per_K": {"300 K": [-332, -238, -94, -38], "600 K": [246, 151, -166, -77], "900 K": [175, 176, 10, -107]}, "seebeck_coefficient_by_axis_microvolt_per_K": {"best conducting": {"300 K": [-538, -361, -188, -80], "600 K": [32, -296, -294, -134], "900 K": [21, -44, -295, -167]}, "second": {"300 K": [-510, -341, -182, -78], "600 K": [104, -235, -290, -135], "900 K": [79, 21, -277, -173]}, "third": {"300 K": [-518, -330, -158, -42], "600 K": [52, -271, -241, -83], "900 K": [186, 128, -204, -116]}}, "conductivity_over_relaxation_time_1e18_per_ohm_m_s": {"300 K": [0.045, 0.44, 4.2, 37], "600 K": [0.49, 0.57, 3.9, 36], "900 K": [2.4, 2.2, 4.1, 34]}, "conductivity_over_relaxation_time_by_axis_1e18_per_ohm_m_s": {"best conducting": {"300 K": [0.066, 0.65, 6.5, 61], "600 K": [0.7, 0.86, 6.2, 59], "900 K": [3.3, 3.2, 6.5, 55]}, "second": {"300 K": [0.055, 0.53, 4.9, 45], "600 K": [0.66, 0.7, 4.6, 43], "900 K": [3.2, 3.0, 5.0, 41]}, "third": {"300 K": [0.015, 0.15, 1.3, 7.1], "600 K": [0.098, 0.13, 0.95, 6.0], "900 K": [0.59, 0.54, 0.81, 5.1]}}, "undoped_seebeck_coefficient_microvolt_per_K": {"300 K": 236, "600 K": 109, "900 K": 67}, "undoped_seebeck_coefficient_with_scattering_by_density_of_states_microvolt_per_K": {"300 K": 452, "600 K": 244, "900 K": 175}, "undoped_seebeck_coefficient_by_axis_microvolt_per_K": {"best conducting": {"300 K": 290, "600 K": 77, "900 K": 28}, "second": {"300 K": 222, "600 K": 142, "900 K": 85}, "third": {"300 K": -117, "600 K": 105, "900 K": 192}}, "undoped_conductivity_over_relaxation_time_1e18_per_ohm_m_s": {"300 K": 0.012, "600 K": 0.51, "900 K": 2.4}, "undoped_conductivity_over_relaxation_time_by_axis_1e18_per_ohm_m_s": {"best conducting": {"300 K": 0.017, "600 K": 0.73, "900 K": 3.3}, "second": {"300 K": 0.017, "600 K": 0.71, "900 K": 3.2}, "third": {"300 K": 0.0019, "600 K": 0.1, "900 K": 0.6}}, "undoped_carriers_of_each_sign_per_cm3": {"300 K": 6.8e+16, "600 K": 3.6e+18, "900 K": 2e+19}, "fermi_level_above_the_conduction_band_bottom_eV": {"300 K": [-0.08, -0.02, 0.05, 0.19], "600 K": [-0.18, -0.12, 0.0, 0.17], "900 K": [-0.21, -0.19, -0.08, 0.14]}, "conductivity_mass_in_electron_masses": {"300 K": [0.63, 0.64, 0.67, 0.75], "600 K": [0.71, 0.71, 0.72, 0.78], "900 K": [0.77, 0.77, 0.78, 0.83]}, "seebeck_mass_in_electron_masses": {"300 K": [1.5, 1.5, 1.8, 2.7], "600 K": [2.1, 2.1, 2.2, 2.5], "900 K": [2.3, 2.3, 2.3, 2.4]}, "highest_power_factor_over_relaxation_time_1e10_W_per_m_K2_s": {"300 K": 22, "600 K": 62, "900 K": 94}, "doping_at_that_power_factor_per_cm3": {"300 K": 8e+20, "600 K": 1e+21, "900 K": 1e+21}, "seebeck_coefficient_at_that_power_factor_microvolt_per_K": {"300 K": -86, "600 K": -132, "900 K": -167}, "with_a_coefficient_of_at_least_100_microvolt_per_K": {"highest_power_factor_over_relaxation_time_1e10_W_per_m_K2_s": {"300 K": 22}, "doping_at_that_power_factor_per_cm3": {"300 K": 5e+20}, "seebeck_coefficient_at_that_power_factor_microvolt_per_K": {"300 K": -101}}, "gap_of_these_bands_eV": 0.27}, "ground_state": {"method": "r²SCAN+rVV10", "program": "dft", "energy_above_hull_meV_per_atom": 15, "magnetic_order": "none"}, "notes_on_the_results": {"notes": ["The bands are r²SCAN's, corrected by a fit to HSE06's own levels at 45 k-points. Near the edges the fit misses a point that is left out of it by about 6 meV, on average.", "The bands have a gap of 0.27 eV, against an overlap of 0.09 eV in r²SCAN with spin–orbit coupling.", "Within 0.3 eV of their bottom, the conduction bands have minima at the zone-boundary point k = (0.5, 0.5, −0.5) (one valley), at the zone-boundary point k = (0.5, 0, 0) (one valley, 0.02 eV higher) and at the zone-boundary point k = (0.5, 0.5, −0.5) (one valley, 0.10 eV higher). Here k is in the reciprocal axes of the conventional cell. Valleys with a barrier of under 15 meV between them count as one.", "The undoped crystal's own electrons and holes change the coefficient by 10 μV/K or more up to 10¹⁸ per cm³ at 300 K, up to 10¹⁹ at 600 K and up to 10²⁰ at 900 K, and the second set's often at heavier doping and lower temperature too. Those values, of which some even have their sign reversed, hang on the gap, and on giving electrons and holes the same relaxation time.", "The highest power factor is sought among the dopings of 10¹⁷ to 10²¹ per cm³ that give the coefficient the carriers' own sign, and leave the Fermi level within 0.5 eV of the gap. At 600 and 900 K it is still rising at one of those limits. At 300 K its coefficient is under 100 μV/K in size, so the carriers' own conduction of heat would leave a poor thermoelectric.", "The remaining notes are on the crystal's structure and ground state.", "In r²SCAN+rVV10, a gap as narrow as this crystal's is often half the real one, or less.", "Spin–orbit coupling takes the ground state's density of states at the Fermi level from 0.00 to 0.05 per eV per atom."]}, "run_times": {"this_property": ["r²SCAN single point, 2 runs (6 atoms): 7 s (60 k-points) and 22 s (576 k-points) on 4 vCPUs (AMD EPYC).", "r²SCAN single point with band energies (6 atoms, 320 k-points, bands at 435 k-points): 12 s on 16 vCPUs (AMD EPYC).", "r²SCAN single point with band energies (6 atoms, 320 k-points, bands at 37 k-points): 22 s on 4 vCPUs (AMD EPYC).", "r²SCAN+SOC single point with band energies, 11 runs (6 atoms, 360 k-points): from 11 s (bands at 43 k-points) to 39 s (bands at 15 k-points) on 16 vCPUs, summing to 4.8 min.", "Gaussian-process model of a hybrid's correction to the bands, 3 runs: 1 to 2 s each on 4 vCPUs (Intel Xeon), summing to 4 s.", "HSE06+SOC single point with band energies, 2 runs (6 atoms, 45 k-points, light settings): 1.7 min (bands at 12 k-points) and 2.8 min (bands at 18 k-points) on 16 vCPUs (Intel Xeon).", "BoltzTraP2, band interpolation and Boltzmann transport (6 atoms, 6 bands, 617 irreducible k-points): 29 s on 4 vCPUs (Intel Xeon).", "BoltzTraP2, band interpolation and search for valleys (6 atoms, 6 bands, 617 irreducible k-points): 27 s on 4 vCPUs (Intel Xeon).", "Together these used 2.6 vCPU-hours."]}}